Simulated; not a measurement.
{"conductor": "Ru (hcp)", "boundary": "(10-13)[1-210] symmetric tilt boundary", "disorientation_deg": 62, "guest": "H", "series": ["The resistance that guests add to the (10-13)[1-210] symmetric tilt boundary of Ru (hcp)", "The resistance that H adds to conductors' grain boundaries"], "method": "Landauer transmission at zero bias between two semi-infinite perfect crystals, from plane-wave PAW DFT in our DFT code, in r²SCAN, PBEsol and LAK (the meta-GGA of Lebeda, Aschebrock and Kümmel), all on one structure. The junction's potential comes from a slab of 79 atoms, with about 15 Å or more of each crystal, k-points that span 38 Å or more, a Gaussian smearing of 0.1 eV and no search for lower electronic states. Each crystal's potential comes from a bulk run of its own. The plane waves fade out smoothly around 510 eV in r²SCAN, 480 eV in PBEsol and 570 eV in LAK. The conductance per area, G, is averaged over the electrons' energies at 300 K, with the atoms at rest, and is summed over 1,121 inequivalent k-points in r²SCAN, which the program refined. With G₁ and G₂ the perfect crystals' ballistic conductances, the specific resistance is 1/G − (1/G₁ + 1/G₂)/2, a formula that takes the arriving electrons' directions to be randomised. 1 fΩ m² is 10⁻¹⁵ Ω m². Those sizes and methods are of the cell with 4.5 guests per nm². The clean boundary has the same cutoffs, in its own repeat.", "structure_found_by": "The clean boundary is flat, ordered and at 0 K. 1,768 trials on interatomic potentials, ranked by the learned potential PET-MAD, proposed its forms. r²SCAN relaxed the best in a periodic bicrystal, whose boundaries are about 13 Å apart, and this is the lowest that ended soundly, or the simplest that ties with it. It was then set between two perfect crystals at r²SCAN's lattice, which were held at the offset of that bicrystal's grains, and r²SCAN relaxed the 18 Å between them again, in a slab with about 7 Å or more of each. At 1.5 guests per nm², a learned potential proposed the guest's sites, r²SCAN relaxed 7 of them, and the lowest sound one was taken. Each denser cell starts from that site in a smaller repeat, with no new search, so it needn't be the lowest form at its coverage, and whether it would form wasn't calculated. Every cell was relaxed as a bicrystal with guests at one of its two boundaries, whose grains could part and slide, and then between perfect crystals as the clean one was. The guests are an ordered array, and not a random one. The dilute guest had no moment over 0.1 μB, so no cell has spin.", "tests": "On 15 ordered grain boundaries in 11 conductors, 25 Å of each crystal in the slab changed the resistance by at most 0.5%. Relaxing a region about 10 Å thicker around each of those boundaries changed its resistance by at most 2%. As a second code, SIESTA with TBtrans repeated 200 of our smaller ordered boundaries in PBEsol, on the same structures and by the same formula. Of those, 95 had a guest, and 183 were drawn at random. It gave no result on 2 more. Our DFT code's whole resistance differed from SIESTA's by a median 1.3%, and by at most 20%. In seven null tests, in which the guest was the host's own atom in a shaken supercell, the resistance came within 1.5% of the clean boundary's, and our margin for a real change is twice that. Without the refined run, what the guests add in the main method moved by a median 0.2% of the clean boundary's resistance, and by at most 3%, in 51 cells of 19 cases. A null test at copper's coherent twin was then 3.6% off, so without that run the margin is 7% at a boundary that reflects under a tenth.", "lab_check": "We found no usable measurement of what a known amount of an impurity adds to a boundary's resistance. On elemental metals' clean boundaries this method missed its lab check, as in earlier studies, since real polycrystals resisted up to several times as much.", "the_dilute_site": {"about": "In r²SCAN, PBEsol and RPBE, on r²SCAN's structures, scaled to each method's lattice, at a fixed length and at 0 K. A negative energy favours the boundary over the guest's lowest site in the bulk. In 20 tests, twice the area moved such an energy by about 0.04 eV on average (3 to 6% of the mean size), and by 0.2 eV at most. The lab check above isn't of these energies.", "sort": "an added atom", "distance_from_the_boundary's_plane_A": 0.53, "segregation_energy_eV": {"r²SCAN": -0.24, "PBEsol": -0.26, "RPBE": -0.22}}, "by_coverage": [{"guests_per_nm2": 1.5, "guests'_spacing_along_their_rows_and_between_those_A": [8.1, 8.2], "doubts": ["Some of these results are doubtful; see the notes after them."], "results": {"r²SCAN": {"specific_resistance_fOhm_m2": 0.322, "conductance_per_fOhm_m2": 1.124, "perfect_crystal's_ballistic_conductance_per_fOhm_m2": 1.76, "percent_of_channels_reflected": 36.2, "program's_estimate_of_the_k_sum's_error_in_the_conductance_percent": 0.7}, "PBEsol": {"specific_resistance_fOhm_m2": 0.325, "conductance_per_fOhm_m2": 1.116, "perfect_crystal's_ballistic_conductance_per_fOhm_m2": 1.75, "percent_of_channels_reflected": 36.3, "program's_estimate_of_the_k_sum's_error_in_the_conductance_percent": 0.7}, "LAK": {"specific_resistance_fOhm_m2": 0.323, "conductance_per_fOhm_m2": 1.127, "perfect_crystal's_ballistic_conductance_per_fOhm_m2": 1.77, "percent_of_channels_reflected": 36.4, "program's_estimate_of_the_k_sum's_error_in_the_conductance_percent": 0.7}}, "clean_boundary's_specific_resistance_fOhm_m2": {"r²SCAN": 0.318, "PBEsol": 0.32, "LAK": 0.319}, "added_resistance_fOhm_m2": {"r²SCAN": 0.004, "PBEsol": 0.004, "LAK": 0.004}, "added_as_percent_of_the_clean": {"r²SCAN": 1, "PBEsol": 1, "LAK": 1}, "agreement": "The change is within our margin of 3% in every method.", "in_r²SCAN": {"guest's_neighbours_within_1.25_times_its_shortest_bonds_A": {"Ru": [1.92, 1.92, 1.98, 2.02, 2.02]}, "widening_over_the_clean_boundary_A": 0.02, "grains'_slide_from_the_start_A": 0.0, "largest_change_in_a_distance_under_3.5_A_from_the_start_A": 0.01, "guest's_Bader_charge_e": -0.2}, "notes_on_the_results": {"doubts": ["In r²SCAN and PBEsol and LAK this cell or the clean one lacks the second, refined self-consistent run, so their difference is less sure.", "In the transmission's longer slab r²SCAN leaves a force of 0.15 eV/Å on a relaxed atom."]}}, {"guests_per_nm2": 2.25, "guests'_spacing_along_their_rows_and_between_those_A": [5.4, 8.2], "doubts": ["Some of these results are doubtful; see the notes after them."], "results": {"r²SCAN": {"specific_resistance_fOhm_m2": 0.33, "conductance_per_fOhm_m2": 1.112, "perfect_crystal's_ballistic_conductance_per_fOhm_m2": 1.76, "percent_of_channels_reflected": 36.7, "program's_estimate_of_the_k_sum's_error_in_the_conductance_percent": 0.8}, "PBEsol": {"specific_resistance_fOhm_m2": 0.332, "conductance_per_fOhm_m2": 1.106, "perfect_crystal's_ballistic_conductance_per_fOhm_m2": 1.75, "percent_of_channels_reflected": 36.7, "program's_estimate_of_the_k_sum's_error_in_the_conductance_percent": 0.8}, "LAK": {"specific_resistance_fOhm_m2": 0.33, "conductance_per_fOhm_m2": 1.115, "perfect_crystal's_ballistic_conductance_per_fOhm_m2": 1.76, "percent_of_channels_reflected": 36.8, "program's_estimate_of_the_k_sum's_error_in_the_conductance_percent": 0.9}}, "clean_boundary's_specific_resistance_fOhm_m2": {"r²SCAN": 0.318, "PBEsol": 0.32, "LAK": 0.319}, "added_resistance_fOhm_m2": {"r²SCAN": 0.012, "PBEsol": 0.012, "LAK": 0.011}, "added_as_percent_of_the_clean": {"r²SCAN": 4, "PBEsol": 4, "LAK": 4}, "agreement": "All 3 methods with a value have it raise the resistance, by 4%.", "in_r²SCAN": {"guest's_neighbours_within_1.25_times_its_shortest_bonds_A": {"Ru": [1.92, 1.92, 1.99, 2.02, 2.03]}, "widening_over_the_clean_boundary_A": 0.02, "grains'_slide_from_the_start_A": 0.01, "largest_change_in_a_distance_under_3.5_A_from_the_start_A": 0.08, "guest's_Bader_charge_e": -0.2}, "notes_on_the_results": {"doubts": ["In r²SCAN and PBEsol and LAK this cell or the clean one lacks the second, refined self-consistent run, so their difference is less sure.", "In the transmission's longer slab r²SCAN leaves a force of 0.14 eV/Å on a relaxed atom."]}}, {"guests_per_nm2": 4.5, "guests'_spacing_along_their_rows_and_between_those_A": [2.7, 8.2], "doubts": ["Some of these results are doubtful; see the notes after them."], "results": {"r²SCAN": {"specific_resistance_fOhm_m2": 0.344, "conductance_per_fOhm_m2": 1.094, "perfect_crystal's_ballistic_conductance_per_fOhm_m2": 1.76, "percent_of_channels_reflected": 37.7, "program's_estimate_of_the_k_sum's_error_in_the_conductance_percent": 0.9}, "PBEsol": {"specific_resistance_fOhm_m2": 0.347, "conductance_per_fOhm_m2": 1.088, "perfect_crystal's_ballistic_conductance_per_fOhm_m2": 1.75, "percent_of_channels_reflected": 37.7, "program's_estimate_of_the_k_sum's_error_in_the_conductance_percent": 0.8}, "LAK": {"specific_resistance_fOhm_m2": 0.345, "conductance_per_fOhm_m2": 1.096, "perfect_crystal's_ballistic_conductance_per_fOhm_m2": 1.76, "percent_of_channels_reflected": 37.8, "program's_estimate_of_the_k_sum's_error_in_the_conductance_percent": 0.9}}, "clean_boundary's_specific_resistance_fOhm_m2": {"r²SCAN": 0.318, "PBEsol": 0.32, "LAK": 0.319}, "added_resistance_fOhm_m2": {"r²SCAN": 0.026, "PBEsol": 0.026, "LAK": 0.027}, "added_as_percent_of_the_clean": {"r²SCAN": 8, "PBEsol": 8, "LAK": 8}, "agreement": "All 3 methods with a value have it raise the resistance, by 8%.", "in_r²SCAN": {"guest's_neighbours_within_1.25_times_its_shortest_bonds_A": {"Ru": [1.92, 1.92, 2.0, 2.02, 2.02]}, "widening_over_the_clean_boundary_A": 0.05, "grains'_slide_from_the_start_A": 0.01, "largest_change_in_a_distance_under_3.5_A_from_the_start_A": 0.04, "guest's_Bader_charge_e": -0.2}, "notes_on_the_results": {"doubts": ["In r²SCAN and PBEsol and LAK this cell or the clean one lacks the second, refined self-consistent run, so their difference is less sure.", "In the transmission's longer slab r²SCAN leaves a force of 0.14 eV/Å on a relaxed atom."]}}], "the_boundary": {"about": "In r²SCAN, for the clean boundary in the periodic bicrystal. A bond joins atoms within 3.24 Å. An atom is disturbed if its neighbours lie, as a root mean square, over a tenth of the shortest bond from their places in either grain.", "lattice_constants_A": [2.704, 2.704, 4.262], "energy_J_m2": 0.772, "excess_volume_A3_per_A2": 0.11, "repeat's_area_A2": 22.2, "the_boundary's_plane_is": "a mirror", "disturbed_atoms_per_nm2": 18.0, "net_bonds_missing_per_nm2": 4.5, "shortest_distances_A": {"bicrystal": {"Ru–Ru": 2.51}, "bulk": {"Ru–Ru": 2.64}}}, "structure_at_4.5_guests_per_nm2": {"guest's_place_among_the_atoms_between_counted_from_0": 16, "repeat_in_the_plane_A": [[2.7041, 0.0, 0.0], [-1.3521, 8.2173, 0.0]], "lower_crystal": {"fills_the_heights_below_A": 4.31, "vectors_A": [[-2.7041, 0.0, 0.0], [1.3521, -8.2173, 0.0], [-1.3521, 2.0022, 1.2147]], "atoms_A": [["Ru", -0.676, 5.332, 6.234], ["Ru", 0.676, 4.894, 8.461]]}, "atoms_between_A": [["Ru", 0.676, 7.094, 4.818], ["Ru", 0.676, 3.324, 5.023], ["Ru", 0.676, 0.888, 6.023], ["Ru", -0.676, 5.322, 6.239], ["Ru", 2.028, 2.89, 7.251], ["Ru", 0.676, 7.337, 7.431], ["Ru", 0.676, 4.884, 8.472], ["Ru", 0.676, 1.117, 8.656], ["Ru", -0.676, 6.872, 9.635], ["Ru", 2.028, 3.114, 9.913], ["Ru", 2.028, 0.68, 10.864], ["Ru", 0.676, 5.135, 11.144], ["Ru", 0.676, 2.729, 12.152], ["Ru", -0.675, 7.171, 12.207], ["Ru", -0.676, 4.637, 13.479], ["Ru", 2.028, 0.879, 13.493], ["H", 0.676, 5.879, 14.034], ["Ru", -0.676, 7.183, 14.783], ["Ru", 0.676, 2.719, 14.844], ["Ru", 0.676, 5.123, 15.885], ["Ru", 2.028, 0.695, 16.139], ["Ru", 2.028, 3.118, 17.091], ["Ru", -0.676, 6.878, 17.369], ["Ru", 0.676, 1.118, 18.347], ["Ru", 0.676, 4.886, 18.533], ["Ru", 0.676, 7.338, 19.572], ["Ru", 2.028, 2.891, 19.753], ["Ru", -0.676, 5.325, 20.765], ["Ru", 0.676, 0.89, 20.98], ["Ru", 0.676, 3.326, 21.981], ["Ru", 0.676, 7.097, 22.188]], "upper_crystal": {"fills_the_heights_above_A": 22.694, "vectors_A": [[2.7041, 0.0, 0.0], [-1.3521, 8.2173, 0.0], [1.3521, -2.0022, 1.2147]], "atoms_A": [["Ru", 0.676, 4.897, 18.544], ["Ru", -0.676, 5.335, 20.771]]}}, "run_times": ["r²SCAN relaxation between two leads, in our DFT code (54 atoms): 9 s on one H200.", "r²SCAN relaxation of a bicrystal and its third vector, in our DFT code, 4 runs (88 to 133 atoms): 36 to 295 s each on 32 vCPUs (AMD EPYC, AMD EPYC 9755, Intel Xeon).", "r²SCAN relaxation between two leads, in our DFT code, 3 runs (55 to 163 atoms): 82 to 773 s each on 32 vCPUs (AMD EPYC, AMD EPYC 9755).", "r²SCAN transmission in our DFT code, 3 runs (78 to 235 atoms): 615 to 11,238 s each on 32 vCPUs (AMD EPYC 9755).", "PBEsol transmission in our DFT code, 3 runs (78 to 235 atoms): 609 to 7,551 s each on 32 vCPUs (AMD EPYC, AMD EPYC 9755).", "LAK transmission in our DFT code, in which at least one calculation stopped for want of memory (235 atoms): 2,204 s on 32 vCPUs (Intel Xeon).", "LAK transmission in our DFT code, 2 runs (79 to 235 atoms): 110 to 388 s each on one H100.", "LAK transmission in our DFT code, 2 runs (78 to 157 atoms): 797 to 2,089 s each on 32 vCPUs (AMD EPYC, AMD EPYC 9755).", "r²SCAN relaxation of a bicrystal and its third vector, in our DFT code, 2 runs (44 to 45 atoms): 25 to 62 s each on 16 vCPUs (AMD EPYC, AMD EPYC 9R45).", "r²SCAN transmission in our DFT code (79 atoms): 90 s on one H100.", "PBEsol transmission in our DFT code (79 atoms): 90 s on one H100."]}